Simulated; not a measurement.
{"formula": "Ba(OH)2·H2O", "space_group": "Pmc2_1", "property": "refractive index and optical absorption", "method": {"name": "r²SCAN+rVV10 by independent particles, moved to HSE06's gap, without excitons, local fields, phonons or spin–orbit coupling", "program": "dft", "known_error": "In our tests on 54 crystals with direct gaps over 1.2 eV, it missed the refractive index measured below the gap by 3% on average, while Abbe numbers were about a quarter too high, and absorption near the edge was often only half the measured."}, "notes": ["Local fields would lower the index and the absorption most for light polarised perpendicular to its layers. In our tests on four layered semiconductors, that index less the one within the layers was 0.2 to 0.6 too high, so a large birefringence may be half the real one, and a small one many times too small or of the wrong sign.", "The onsets share the error of HSE06's gap. In our tests on 19 crystals other than halides to which it gave over 6 eV, HSE06 missed the measured gap, mostly an edge of absorption, by 0.65 eV on average, and was usually too narrow.", "The remaining notes are on the crystal's structure and ground state.", "The gap in r²SCAN+rVV10 is typically 20 to 30% too narrow, by our tests."], "structure": {"cell": {"a": 3.914, "b": 6.259, "c": 6.77}, "sites": [["Ba", "2a", 0, 0.1503, 0], ["O", "2a", 0, 0.2925, 0.3934], ["O", "2b", 0.5, 0.0613, 0.7176], ["O", "2b", 0.5, 0.4717, 0.0336], ["H", "2b", 0.5, 0.1916, 0.6407], ["H", "2b", 0.5, 0.4843, 0.1759], ["H", "4c", 0.2004, 0.3732, 0.448]], "relaxed_in": "r²SCAN+rVV10", "starting_structure": "a calculated one from the Materials Project"}, "values": {"refractive_index_at_long_wavelengths": 1.63, "electronic_permittivity": 2.66, "refractive_index_at_589_nm": 1.64, "refractive_index_at_589_nm_by_polarisation": {"along a": 1.67, "along b": 1.64, "along c": 1.63}, "birefringence_at_long_wavelengths": 0.035, "birefringence_at_589_nm": 0.037, "abbe_number": 64, "onset_of_direct_absorption_at_1_per_μm_eV": 6.3, "onset_above_band_gap_eV": 0.14, "onset_of_direct_absorption_at_10_per_μm_eV": 7.55, "direct_absorption_at_589_nm_per_μm": 0, "efficiency_of_an_ideal_solar_cell_0.5_μm_thick_by_direct_absorption_percent": 0.0}, "ground_state": {"method": "r²SCAN+rVV10", "program": "dft", "energy_above_hull_meV_per_atom": 0, "magnetic_order": "none"}, "notes_on_the_results": {"notes": ["Every transition is moved up by 1.27 eV, which makes the least direct gap 6.21 eV, as in HSE06. The band gap in HSE06 is 6.16 eV, and without phonons nothing is absorbed between the two.", "The transition across r²SCAN+rVV10's least direct gap, at Γ, is weak: its Kane energy 2|p|²/m is 0.37 eV, as a mean over polarisations (0.00 along a, 0.00 along b and 1.1 along c). The first transition at that point whose mean Kane energy is 1 eV or more lies 0.05 eV higher.", "Some polarisation reaches 1 per μm at 6.27 eV, and at 6.59 eV all of them do, a spread of 0.32 eV. By axis, it is first reached at 6.27 eV along a, 6.59 eV along b and 6.36 eV along c.", "Up to 13 eV, the mean ε₂, smoothed, has peaks of 2.9 at 9.7 eV, 2.6 at 10.8 eV and 2.6 at 12.6 eV."]}, "run_times": {"this_property": ["HSE06 single point with band energies (16 atoms, 45 k-points, bands at 8 k-points): 14 s on 16 vCPUs (Intel Xeon).", "r²SCAN+rVV10 single point with independent-particle optics, 2 runs (16 atoms, 90 k-points): 19 s (1 k-point for the optics, 38 empty bands) and 2.2 min (51 empty bands) on 4 vCPUs (AMD EPYC).", "Together these used 14 vCPU-minutes."]}}